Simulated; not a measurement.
{"formula": "Nb2PdIn", "space_group": "Pmma", "property": "plasma frequency and Fermi velocity", "method": {"name": "r²SCAN", "program": "The DFT code and BoltzTraP2 26.3.1", "known_error": "In our tests on 28 metals, its plasma frequencies missed the measured ones by 13% in the median and were mostly too high, most of all in the magnets Fe and FeSn, at 1.7 and 2.6 times the measured."}, "notes": ["BoltzTraP2 interpolated the bands from 608 irreducible k-points. The sums over the Fermi surface are at 300 K, without spin–orbit coupling. The plasma frequency is Drude's, unscreened. All electrons are taken to have one mean free path λ, which isn't calculated. Correlations that make electrons heavier are left out."], "values": {"plasma_frequency_eV": 4.76, "rms_fermi_velocity_1e5_m_per_s": 5.58, "resistivity_times_mean_free_path_1e-16_ohm_m2": 13.3, "lowest_plasma_frequency_eV": 3.41, "highest_plasma_frequency_eV": 5.43, "resistivity_times_mean_free_path_along_best_axis_1e-16_ohm_m2": 9.64, "resistivity_times_mean_free_path_along_worst_axis_1e-16_ohm_m2": 26.8}, "structure": {"cell": {"a": 4.419, "b": 3.454, "c": 9.311}, "sites": [["Nb", "2e", 0.25, 0, 0.1195], ["Nb", "2f", 0.25, 0.5, 0.8748], ["Pd", "2e", 0.25, 0, 0.6308], ["In", "2f", 0.25, 0.5, 0.3798]], "relaxed_in": "r²SCAN", "starting_structure": "a calculated one from the Alexandria database"}, "ground_state": {"method": "r²SCAN", "program": "dft", "energy_above_hull_meV_per_atom": 0, "magnetic_order": "none"}, "notes_on_the_results": {"notes": ["The plasma frequency is 5.43 eV along b, 5.19 along a and 3.41 along c, with a root mean square of 4.76. On their own k-mesh, these sums have 0.50 states per eV and atom at the Fermi level.", "The resistivity times λ is 9.64 × 10⁻¹⁶ Ω m² along b, 11.8 along a and 26.8 along c, with a harmonic mean of 13.3."]}, "run_times": {"this_property": ["r²SCAN single point with band energies (8 atoms, 288 k-points, bands at 108 k-points): 25 s on 4 vCPUs (AMD EPYC).", "r²SCAN single point with band energies, 4 runs (8 atoms, 288 k-points): from 12 s (bands at 249 k-points) to 21 s (bands at 608 k-points) on 16 vCPUs (AMD EPYC), summing to 63 s.", "BoltzTraP2, band interpolation and Boltzmann transport, 3 runs (8 atoms, 8 bands): from 5 s (108 irreducible k-points) to 9 s (608 irreducible k-points) on 4 vCPUs (AMD EPYC), summing to 22 s.", "Together these used 20 vCPU-minutes."]}}